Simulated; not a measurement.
{"series": "Hf0.75Zr0.25O2 with 2 X on cation sites, in a cell of 32 formula units, stress-free", "what_changes": "the element X", "about": "These values are gathered from the members' own records, and the series may have further members that aren't given here. A pair of members is compared in the methods that have both. The methods disagree on it if two put it in opposite orders, each by more than any stated margin, and it's otherwise too close to tell if one is within that margin. Signs are counted likewise. A percentage is null where the mean size is within the margin. Agreement between methods doesn't show that they're right.", "quantities": [{"quantity": "the monoclinic (P2₁/c) phase's energy over the polar phase's, in meV per formula unit", "methods_and_checks": ["DFT, from structures that the learned potential PET-MAD proposed. Each semilocal functional has its own relaxations, and any other method is a single point on those of r²SCAN+rVV10. The nearest checks against measurements follow, for r²SCAN+rVV10. The tetragonal phase's energy over the monoclinic's at 0 K, against the heats of that change in hot HfO2 and ZrO2: 28% too high on 2 values (mark 30%); the change is 98% off. This missed our marks. Whether the dopants with which one lab found a high remanent polarisation (Y, La, Sr, Ba, Nd, Sm and Er) favour polar over monoclinic HfO2, at 6.25%, more than those with a low one (Al, Ga, In, Mg, Co and Ni): 42 of 42 pairs go the right way. This met our marks. The order within either group wasn't tested. Which way HfO2's phases move with more Y, Sr, Ba, Mg or Ce, against experiment: 5 of 6 go the right way. This met our marks. The wrong one is Mg's."], "members": [{"member": "Si", "r²SCAN+rVV10": -39.2, "r²SCAN": -55.2, "PBEsol": -51.5, "LDA": -40.8, "HSE06": -66.2}, {"member": "Ge", "r²SCAN+rVV10": -36.7, "r²SCAN": -51.4, "PBEsol": -53.2, "LDA": -43.6, "HSE06": -62.0}, {"member": "Ti", "r²SCAN+rVV10": -45.9, "r²SCAN": -62.6, "PBEsol": -63.0, "LDA": -51.6, "HSE06": -71.9}], "agreement": {"margin": 2.0, "all methods": {"on_each_member's_sign": {"agree": 3, "disagree": 0}, "on_each_pair's_order": {"agree": 2, "disagree": 1}}, "r²SCAN against r²SCAN+rVV10": {"on_each_member's_sign": {"agree": 3, "disagree": 0}, "on_each_pair's_order": {"agree": 3, "disagree": 0}, "mean_difference": -15.8, "mean_absolute_difference_as_percent_of_the_mean_size": 38.9, "mean_absolute_difference_in_changes_between_members_as_percent_of_their_mean_size": 21.7}, "PBEsol against r²SCAN+rVV10": {"on_each_member's_sign": {"agree": 3, "disagree": 0}, "on_each_pair's_order": {"agree": 2, "disagree": 0, "too_close_to_tell": 1}, "mean_difference": -15.3, "mean_absolute_difference_as_percent_of_the_mean_size": 37.7, "mean_absolute_difference_in_changes_between_members_as_percent_of_their_mean_size": 52.2}, "LDA against r²SCAN+rVV10": {"on_each_member's_sign": {"agree": 3, "disagree": 0}, "on_each_pair's_order": {"agree": 2, "disagree": 1}, "mean_difference": -4.73, "mean_absolute_difference_as_percent_of_the_mean_size": 11.7, "mean_absolute_difference_in_changes_between_members_as_percent_of_their_mean_size": 57.6}, "HSE06 against r²SCAN+rVV10": {"on_each_member's_sign": {"agree": 3, "disagree": 0}, "on_each_pair's_order": {"agree": 3, "disagree": 0}, "mean_difference": -26.1, "mean_absolute_difference_as_percent_of_the_mean_size": 64.3, "mean_absolute_difference_in_changes_between_members_as_percent_of_their_mean_size": 18.5}}}, {"quantity": "the tetragonal (P4₂/nmc) phase's energy over the polar phase's, in meV per formula unit", "methods_and_checks": ["DFT, from structures that the learned potential PET-MAD proposed. Each semilocal functional has its own relaxations, and any other method is a single point on those of r²SCAN+rVV10. The nearest checks against measurements follow, for r²SCAN+rVV10. The tetragonal phase's energy over the monoclinic's at 0 K, against the heats of that change in hot HfO2 and ZrO2: 28% too high on 2 values (mark 30%); the change is 98% off. This missed our marks. Whether the dopants with which one lab found a high remanent polarisation (Y, La, Sr, Ba, Nd, Sm and Er) favour polar over monoclinic HfO2, at 6.25%, more than those with a low one (Al, Ga, In, Mg, Co and Ni): 42 of 42 pairs go the right way. This met our marks. The order within either group wasn't tested. Which way HfO2's phases move with more Y, Sr, Ba, Mg or Ce, against experiment: 5 of 6 go the right way. This met our marks. The wrong one is Mg's."], "members": [{"member": "Si", "note": "Its own record lists a doubt. The cell that is listed as tetragonal is so only on average. It has distorted with the cell's own period, and only 67% of the Hf and Zr that could have eight bonds keep them. An undistorted tetragonal phase would lie higher.", "r²SCAN+rVV10": -20.4, "r²SCAN": -17.9, "PBEsol": -11.9, "LDA": -18.2, "HSE06": -19.4}, {"member": "Ge", "r²SCAN+rVV10": 9.8, "r²SCAN": 11.8, "PBEsol": 12.0, "LDA": 4.6, "HSE06": 8.0}, {"member": "Ti", "r²SCAN+rVV10": 51.5, "r²SCAN": 49.1, "PBEsol": 48.5, "LDA": 47.8, "HSE06": 43.9}], "agreement": {"margin": 2.0, "all methods": {"on_each_member's_sign": {"agree": 3, "disagree": 0}, "on_each_pair's_order": {"agree": 3, "disagree": 0}}, "r²SCAN against r²SCAN+rVV10": {"on_each_member's_sign": {"agree": 3, "disagree": 0}, "on_each_pair's_order": {"agree": 3, "disagree": 0}, "mean_difference": 0.7, "mean_absolute_difference_as_percent_of_the_mean_size": 8.4, "mean_absolute_difference_in_changes_between_members_as_percent_of_their_mean_size": 6.8}, "PBEsol against r²SCAN+rVV10": {"on_each_member's_sign": {"agree": 3, "disagree": 0}, "on_each_pair's_order": {"agree": 3, "disagree": 0}, "mean_difference": 2.57, "mean_absolute_difference_as_percent_of_the_mean_size": 16.8, "mean_absolute_difference_in_changes_between_members_as_percent_of_their_mean_size": 16.0}, "LDA against r²SCAN+rVV10": {"on_each_member's_sign": {"agree": 3, "disagree": 0}, "on_each_pair's_order": {"agree": 3, "disagree": 0}, "mean_difference": -2.23, "mean_absolute_difference_as_percent_of_the_mean_size": 13.6, "mean_absolute_difference_in_changes_between_members_as_percent_of_their_mean_size": 10.3}, "HSE06 against r²SCAN+rVV10": {"on_each_member's_sign": {"agree": 3, "disagree": 0}, "on_each_pair's_order": {"agree": 3, "disagree": 0}, "mean_difference": -2.8, "mean_absolute_difference_as_percent_of_the_mean_size": 12.7, "mean_absolute_difference_in_changes_between_members_as_percent_of_their_mean_size": 12.0}}}, {"quantity": "the polar phase's gap, in eV", "methods_and_checks": ["DFT, from structures that the learned potential PET-MAD proposed. Each semilocal functional has its own relaxations, and any other method is a single point on those of r²SCAN+rVV10. The gap counts a defect's level. The nearest checks against measurements follow. The HSE06 gap, against a film of Hf0.5Zr0.5O2: 6% too high on 1 value (mark 10%). This met our marks."], "members": [{"member": "Si", "r²SCAN+rVV10": 4.71, "r²SCAN": 4.73, "PBEsol": 4.16, "LDA": 4.15, "HSE06": 5.87}, {"member": "Ge", "r²SCAN+rVV10": 4.45, "r²SCAN": 4.49, "PBEsol": 3.76, "LDA": 3.76, "HSE06": 5.61}, {"member": "Ti", "r²SCAN+rVV10": 3.38, "r²SCAN": 3.37, "PBEsol": 3.0, "LDA": 3.02, "HSE06": 4.66}], "agreement": {"margin": 0.03, "all methods": {"on_each_member's_sign": {"agree": 3, "disagree": 0}, "on_each_pair's_order": {"agree": 3, "disagree": 0}}, "r²SCAN against r²SCAN+rVV10": {"on_each_member's_sign": {"agree": 3, "disagree": 0}, "on_each_pair's_order": {"agree": 3, "disagree": 0}, "mean_difference": 0.0167, "mean_absolute_difference_as_percent_of_the_mean_size": 0.6, "mean_absolute_difference_in_changes_between_members_as_percent_of_their_mean_size": 3.8}, "PBEsol against r²SCAN+rVV10": {"on_each_member's_sign": {"agree": 3, "disagree": 0}, "on_each_pair's_order": {"agree": 3, "disagree": 0}, "mean_difference": -0.54, "mean_absolute_difference_as_percent_of_the_mean_size": 12.9, "mean_absolute_difference_in_changes_between_members_as_percent_of_their_mean_size": 23.3}, "LDA against r²SCAN+rVV10": {"on_each_member's_sign": {"agree": 3, "disagree": 0}, "on_each_pair's_order": {"agree": 3, "disagree": 0}, "mean_difference": -0.537, "mean_absolute_difference_as_percent_of_the_mean_size": 12.8, "mean_absolute_difference_in_changes_between_members_as_percent_of_their_mean_size": 24.8}, "HSE06 against r²SCAN+rVV10": {"on_each_member's_sign": {"agree": 3, "disagree": 0}, "on_each_pair's_order": {"agree": 3, "disagree": 0}, "mean_difference": 1.2, "mean_absolute_difference_as_percent_of_the_mean_size": 28.7, "mean_absolute_difference_in_changes_between_members_as_percent_of_their_mean_size": 9.0}}}, {"quantity": "the barrier to uniform reversal by the tetragonal structure, in meV per formula unit", "methods_and_checks": ["DFT, from structures that the learned potential PET-MAD proposed. Each semilocal functional has its own relaxations, and any other method is a single point on those of r²SCAN+rVV10. A barrier is its top over the starting state, so it leaves out the larger climb from any lower structure on the way. Barriers have no measured values. The nearest checks against measurements follow, for r²SCAN+rVV10. The steepest slope of a uniform reversal's energy against its polarisation, on the route where it's least, against the coercive fields along c of (111) HfO2 films with Ce, Y or Zr: 7.7 times as large on 5 values (mark 50%). This missed our marks. Films switch by nuclei and moving walls."], "members": [{"member": "Si", "note": "Its own record lists a doubt. In r²SCAN+rVV10 the band by the tetragonal structure passes through a structure 20 meV per formula unit below both polar states. The barrier that is given counts from the start, and the climb out of that structure is larger.", "r²SCAN+rVV10": 17.9, "r²SCAN": 17.4, "PBEsol": 25.4, "LDA": 28.2, "HSE06": 16.1}, {"member": "Ge", "r²SCAN+rVV10": 36.7, "r²SCAN": 34.8, "PBEsol": 37.5, "LDA": 35.8, "HSE06": 32.2}, {"member": "Ti", "r²SCAN+rVV10": 67.2, "r²SCAN": 63.8, "PBEsol": 64.4, "LDA": 65.7, "HSE06": 59.8}], "agreement": {"margin": 2.0, "all methods": {"on_each_member's_sign": {"agree": 3, "disagree": 0}, "on_each_pair's_order": {"agree": 3, "disagree": 0}}, "r²SCAN against r²SCAN+rVV10": {"on_each_member's_sign": {"agree": 3, "disagree": 0}, "on_each_pair's_order": {"agree": 3, "disagree": 0}, "mean_difference": -1.93, "mean_absolute_difference_as_percent_of_the_mean_size": 4.8, "mean_absolute_difference_in_changes_between_members_as_percent_of_their_mean_size": 5.9}, "PBEsol against r²SCAN+rVV10": {"on_each_member's_sign": {"agree": 3, "disagree": 0}, "on_each_pair's_order": {"agree": 3, "disagree": 0}, "mean_difference": 1.83, "mean_absolute_difference_as_percent_of_the_mean_size": 9.1, "mean_absolute_difference_in_changes_between_members_as_percent_of_their_mean_size": 20.9}, "LDA against r²SCAN+rVV10": {"on_each_member's_sign": {"agree": 3, "disagree": 0}, "on_each_pair's_order": {"agree": 3, "disagree": 0}, "mean_difference": 2.63, "mean_absolute_difference_as_percent_of_the_mean_size": 10.4, "mean_absolute_difference_in_changes_between_members_as_percent_of_their_mean_size": 23.9}, "HSE06 against r²SCAN+rVV10": {"on_each_member's_sign": {"agree": 3, "disagree": 0}, "on_each_pair's_order": {"agree": 3, "disagree": 0}, "mean_difference": -4.57, "mean_absolute_difference_as_percent_of_the_mean_size": 11.2, "mean_absolute_difference_in_changes_between_members_as_percent_of_their_mean_size": 11.4}}}, {"quantity": "the barrier to uniform reversal across the cation planes, in meV per formula unit", "methods_and_checks": ["DFT, from structures that the learned potential PET-MAD proposed. Each semilocal functional has its own relaxations, and any other method is a single point on those of r²SCAN+rVV10. A barrier is its top over the starting state, so it leaves out the larger climb from any lower structure on the way. Barriers have no measured values. The nearest checks against measurements follow, for r²SCAN+rVV10. The steepest slope of a uniform reversal's energy against its polarisation, on the route where it's least, against the coercive fields along c of (111) HfO2 films with Ce, Y or Zr: 7.7 times as large on 5 values (mark 50%). This missed our marks. Films switch by nuclei and moving walls."], "members": [{"member": "Si", "r²SCAN+rVV10": 186.3, "r²SCAN": 196.1, "PBEsol": 187.2, "LDA": 186.2, "HSE06": 210.4}, {"member": "Ge", "r²SCAN+rVV10": 165.9, "r²SCAN": 184.1, "PBEsol": 164.6, "LDA": 156.5, "HSE06": 203.6}, {"member": "Ti", "r²SCAN+rVV10": 144.2, "r²SCAN": 157.4, "PBEsol": 145.9, "LDA": 141.9, "HSE06": 173.8}], "agreement": {"margin": 2.0, "all methods": {"on_each_member's_sign": {"agree": 3, "disagree": 0}, "on_each_pair's_order": {"agree": 3, "disagree": 0}}, "r²SCAN against r²SCAN+rVV10": {"on_each_member's_sign": {"agree": 3, "disagree": 0}, "on_each_pair's_order": {"agree": 3, "disagree": 0}, "mean_difference": 13.7, "mean_absolute_difference_as_percent_of_the_mean_size": 8.3, "mean_absolute_difference_in_changes_between_members_as_percent_of_their_mean_size": 20.0}, "PBEsol against r²SCAN+rVV10": {"on_each_member's_sign": {"agree": 3, "disagree": 0}, "on_each_pair's_order": {"agree": 3, "disagree": 0}, "mean_difference": 0.433, "mean_absolute_difference_as_percent_of_the_mean_size": 0.8, "mean_absolute_difference_in_changes_between_members_as_percent_of_their_mean_size": 7.1}, "LDA against r²SCAN+rVV10": {"on_each_member's_sign": {"agree": 3, "disagree": 0}, "on_each_pair's_order": {"agree": 3, "disagree": 0}, "mean_difference": -3.93, "mean_absolute_difference_as_percent_of_the_mean_size": 2.4, "mean_absolute_difference_in_changes_between_members_as_percent_of_their_mean_size": 22.1}, "HSE06 against r²SCAN+rVV10": {"on_each_member's_sign": {"agree": 3, "disagree": 0}, "on_each_pair's_order": {"agree": 3, "disagree": 0}, "mean_difference": 30.5, "mean_absolute_difference_as_percent_of_the_mean_size": 18.4, "mean_absolute_difference_in_changes_between_members_as_percent_of_their_mean_size": 32.3}}}, {"quantity": "the barrier on the lowest free path found, in meV per formula unit", "methods_and_checks": ["DFT, from structures that the learned potential PET-MAD proposed. Each semilocal functional has its own relaxations, and any other method is a single point on those of r²SCAN+rVV10. A barrier is its top over the starting state, so it leaves out the larger climb from any lower structure on the way. On a free path the rows of atoms needn't reverse in step, so its barrier depends on the cell's size. The main method is r²SCAN+rVV10. The other methods have only the saddle that is highest in the main one. Barriers have no measured values. The nearest checks against measurements follow, for r²SCAN+rVV10. The steepest slope of a uniform reversal's energy against its polarisation, on the route where it's least, against the coercive fields along c of (111) HfO2 films with Ce, Y or Zr: 7.7 times as large on 5 values (mark 50%). This missed our marks. Films switch by nuclei and moving walls."], "members": [{"member": "Si", "note": "Its own record lists a doubt. In PET-MAD the free path passes through a structure 20 meV per formula unit below both polar states. The barrier that is given counts from the start, and the climb out of that structure is larger. The structure found as the free path's top lies no higher than an end of its path in LDA (6.7 meV per formula unit), so it's no top there, and isn't given as a barrier.", "r²SCAN+rVV10": 4.2, "r²SCAN": 2.5, "PBEsol": 9.2, "HSE06": 2.9}, {"member": "Ge", "r²SCAN+rVV10": 29.7, "PBEsol": 30.6, "LDA": 31.4}, {"member": "Ti", "r²SCAN+rVV10": 56.3, "PBEsol": 55.5, "LDA": 54.9}]}, {"quantity": "the polarisation that reverses by the tetragonal structure, in μC/cm²", "methods_and_checks": ["DFT, from structures that the learned potential PET-MAD proposed. Each semilocal functional has its own relaxations, and any other method is a single point on those of r²SCAN+rVV10. The nearest checks against measurements follow, for r²SCAN+rVV10. The polarisation by the tetragonal route, against spontaneous ones inferred from Y-doped HfO2 films: 12% off on 3 values (mark 20%). This met our marks. That polarisation, against √3 times the remanent one of (111) HfO2 films with Ce, Y or Zr: 2.1 times as large on 5 values (mark 20%); the changes are 46% off; 2 of 2 go the right way. This missed our marks. A remanent value counts only the part of a film that is polar and switches."], "members": [{"member": "Si", "r²SCAN+rVV10": 41.8, "r²SCAN": 38.7, "PBEsol": 43.1, "LDA": 46.5}, {"member": "Ge", "r²SCAN+rVV10": 44.9, "r²SCAN": 42.1, "PBEsol": 46.1, "LDA": 49.3}, {"member": "Ti", "r²SCAN+rVV10": 54.0, "r²SCAN": 51.2, "PBEsol": 54.6, "LDA": 57.4}], "agreement": {"margin": 0.3, "all methods": {"on_each_member's_sign": {"agree": 3, "disagree": 0}, "on_each_pair's_order": {"agree": 3, "disagree": 0}}, "r²SCAN against r²SCAN+rVV10": {"on_each_member's_sign": {"agree": 3, "disagree": 0}, "on_each_pair's_order": {"agree": 3, "disagree": 0}, "mean_difference": -2.9, "mean_absolute_difference_as_percent_of_the_mean_size": 6.2, "mean_absolute_difference_in_changes_between_members_as_percent_of_their_mean_size": 2.5}, "PBEsol against r²SCAN+rVV10": {"on_each_member's_sign": {"agree": 3, "disagree": 0}, "on_each_pair's_order": {"agree": 3, "disagree": 0}, "mean_difference": 1.03, "mean_absolute_difference_as_percent_of_the_mean_size": 2.2, "mean_absolute_difference_in_changes_between_members_as_percent_of_their_mean_size": 5.7}, "LDA against r²SCAN+rVV10": {"on_each_member's_sign": {"agree": 3, "disagree": 0}, "on_each_pair's_order": {"agree": 3, "disagree": 0}, "mean_difference": 4.17, "mean_absolute_difference_as_percent_of_the_mean_size": 8.9, "mean_absolute_difference_in_changes_between_members_as_percent_of_their_mean_size": 10.7}}}, {"quantity": "the polarisation that reverses across the cation planes, in μC/cm²", "methods_and_checks": ["DFT, from structures that the learned potential PET-MAD proposed. Each semilocal functional has its own relaxations, and any other method is a single point on those of r²SCAN+rVV10. The nearest checks against measurements follow, for r²SCAN+rVV10. The polarisation by the tetragonal route, against spontaneous ones inferred from Y-doped HfO2 films: 12% off on 3 values (mark 20%). This met our marks. That polarisation, against √3 times the remanent one of (111) HfO2 films with Ce, Y or Zr: 2.1 times as large on 5 values (mark 20%); the changes are 46% off; 2 of 2 go the right way. This missed our marks. A remanent value counts only the part of a film that is polar and switches."], "members": [{"member": "Si", "r²SCAN+rVV10": 81.5, "r²SCAN": 83.9, "PBEsol": 80.4, "LDA": 79.3}, {"member": "Ge", "r²SCAN+rVV10": 77.3, "r²SCAN": 79.3, "PBEsol": 76.2, "LDA": 75.1}, {"member": "Ti", "r²SCAN+rVV10": 68.4, "r²SCAN": 70.5, "PBEsol": 68.0, "LDA": 67.3}], "agreement": {"margin": 0.3, "all methods": {"on_each_member's_sign": {"agree": 3, "disagree": 0}, "on_each_pair's_order": {"agree": 3, "disagree": 0}}, "r²SCAN against r²SCAN+rVV10": {"on_each_member's_sign": {"agree": 3, "disagree": 0}, "on_each_pair's_order": {"agree": 3, "disagree": 0}, "mean_difference": 2.17, "mean_absolute_difference_as_percent_of_the_mean_size": 2.9, "mean_absolute_difference_in_changes_between_members_as_percent_of_their_mean_size": 3.1}, "PBEsol against r²SCAN+rVV10": {"on_each_member's_sign": {"agree": 3, "disagree": 0}, "on_each_pair's_order": {"agree": 3, "disagree": 0}, "mean_difference": -0.867, "mean_absolute_difference_as_percent_of_the_mean_size": 1.1, "mean_absolute_difference_in_changes_between_members_as_percent_of_their_mean_size": 5.3}, "LDA against r²SCAN+rVV10": {"on_each_member's_sign": {"agree": 3, "disagree": 0}, "on_each_pair's_order": {"agree": 3, "disagree": 0}, "mean_difference": -1.83, "mean_absolute_difference_as_percent_of_the_mean_size": 2.4, "mean_absolute_difference_in_changes_between_members_as_percent_of_their_mean_size": 8.4}}}]}